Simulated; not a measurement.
{"formula": "LaMgAgIn", "space_group": "F-43m", "property": "Bader charges", "method": {"name": "r²SCAN, with Bader's analysis of the density", "program": "our DFT code", "known_error": "In our tests on over 100 crystals, our DFT code's and VASP's mean charges of an element differed by 0.01 e in the median, and by about 0.3 e at most, in perchlorates, where our DFT code's match a calculation with all the electrons."}, "notes": ["A Bader charge is not an oxidation state: in a salt it's usually smaller, and in an alloy it also counts how the atoms share the space.", "Our own script averages the atoms' charges, and gives any maximum of the density on a bond between two like atoms of a non-metal or metalloid to those atoms.", "Electrons between the atoms, as in an electride, count as an atom's unless the density has a maximum there."], "values": {"mean_charges_e": {"La": 1.29, "Mg": 1.41, "Ag": -1.21, "In": -1.49}, "mean_basin_volumes_Å3": {"La": 23.6, "Mg": 8.6, "Ag": 30.8, "In": 36.9}}, "structure": {"cell": {"a": 7.365}, "sites": [["La", "4a", 0, 0, 0], ["Mg", "4b", 0.5, 0.5, 0.5], ["Ag", "4c", 0.25, 0.25, 0.25], ["In", "4d", 0.75, 0.75, 0.75]], "relaxed_in": "r²SCAN", "starting_structure": "a calculated one from the Alexandria database"}, "ground_state": {"method": "r²SCAN", "program": "our DFT code", "energy_above_hull_meV_per_atom": 53, "magnetic_order": "none"}, "run_times": {"this_property": ["Our DFT code, r²SCAN single point with Bader charges (4 atoms, 13×13×13 k-mesh): 11 s on 4 vCPUs (AMD EPYC)."]}}